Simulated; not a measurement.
{"formula": "MgAl2Se4", "space_group": "I-42m", "property": "lattice thermal conductivity", "of": {"temperature_K": 300}, "method": {"name": "the phonons' Boltzmann equation with three-phonon, four-phonon and isotope scattering, and wave-like tunnelling between branches, on forces from r²SCAN+rVV10", "program": "The DFT code, phono3py 4.13 and FourPhonon 1.3, with our own scripts for the force constants", "known_error": "In our test of r²SCAN near 300 K on 44 crystals that are bonded in three dimensions, it lay typically 13% above single crystals' measured values and 50% above polycrystals', and one in ten was off by a factor of 2."}, "notes": ["The conductivity is a mean over directions, for the perfect lattice as it is at 0 K, whether or not that survives to this temperature.", "The force constants were fitted to the forces in 148 randomly displaced supercells, with Born charges found by perturbation theory with r²SCAN.", "The strongest bonds set the cubic forces' share, which says little of a loosely held atom.", "The carriers' medians are weighted by the heat that each mode carries, and that of the free path needn't be the product of the other two. These medians follow whichever modes still carry the heat, so more scattering can raise them.", "The carriers' speed along a direction is only its part that way, and the figures that name no direction are of the mean.", "Branches are counted from the lowest at each wavevector.", "The phonons' mesh has 1,690 wavevectors, and a listed mode's share of the heat is that of all its equivalent wavevectors together. The modes nearest Γ also stand for the longer waves that the mesh misses, so their shares, and those of the lowest frequencies, depend on the mesh.", "Tunnelling between branches is in the conductivity, and is left out of the shares of the heat and of the medians.", "The grains' walls are taken to scatter every phonon. The values by axis within one grain include tunnelling.", "The crystal is taken as perfectly ordered, and any mixing of its elements on one kind of site, as in a solid solution, would usually lower the conductivity, and greatly if their masses differ widely.", "Wavevectors q are in the reciprocal axes of the conventional cell.", "The remaining notes are on the crystal's structure and ground state.", "The gap in r²SCAN+rVV10 is typically 20 to 30% too narrow, by our tests."], "caution": "The crystal's structure or ground state is in some doubt; see the notes after the results.", "structure": {"cell": {"a": 5.442, "c": 11.75}, "sites": [["Mg", "2a", 0, 0, 0], ["Al", "4d", 0, 0.5, 0.25], ["Se", "8i", 0.231, 0.231, 0.3725]], "relaxed_in": "r²SCAN+rVV10", "starting_structure": "a calculated one from the Alexandria database"}, "values": {"conductivity_W_per_m_K": 12, "conductivity_by_axis_W_per_m_K": {"a": 15, "b": 15, "c": 7.1}, "isotopically_pure_conductivity_W_per_m_K": 13, "conductivity_in_100_nm_grains_W_per_m_K": 6.8, "conductivity_by_axis_within_one_100_nm_grain_W_per_m_K": {"a": 8.6, "b": 8.6, "c": 3.2}, "frequency_below_which_heat_is_carried_in_100_nm_grains_cm-1": {"50%": 68, "90%": 120}, "percent_of_heat_by_the_lowest_three_branches_in_100_nm_grains": 61, "lattice_thermal_diffusivity_mm2_per_s": 8.2, "isochoric_heat_capacity_MJ_per_m3_K": 1.5, "heat_carriers": {"median_free_path_nm": 69, "median_speed_km_per_s": 2.2, "median_lifetime_ps": 27, "percent_of_heat_capacity_that_carries_half_the_heat": 2.6}, "heat_carriers_along_the_best_direction": {"median_speed_km_per_s": 1.8, "median_lifetime_ps": 23, "percent_of_heat_capacity_that_carries_half_the_heat": 2.1}, "heat_carriers_along_the_worst_direction": {"median_speed_km_per_s": 1.7, "median_lifetime_ps": 50, "percent_of_heat_capacity_that_carries_half_the_heat": 0.45}, "frequency_below_which_heat_is_carried_cm-1": {"50%": 53, "90%": 108}, "percent_of_heat_by_frequency_cm-1": {"0 to 20": 11, "20 to 40": 23, "40 to 60": 25, "60 to 80": 15, "80 to 100": 13, "100 to 120": 8, "120 to 140": 2, "over 140": 4}, "percent_of_heat_by_branch": {"1": 25, "2": 27, "3": 22, "4": 5, "5": 4, "6": 5, "7 to 21": 11}, "modes_that_carry_the_most_heat": [{"branch": 3, "at": "q = (1/13, 0, 0)", "equivalent_wavevectors": 4, "frequency_cm-1": 20, "speed_km_per_s": 4.1, "lifetime_ps": 160, "percent_of_heat": 2.1}, {"branch": 3, "at": "q = (1/13, 0, 1/5)", "equivalent_wavevectors": 8, "frequency_cm-1": 30, "speed_km_per_s": 3.9, "lifetime_ps": 86, "percent_of_heat": 2.0}, {"branch": 2, "at": "q = (1/13, 0, 0)", "equivalent_wavevectors": 4, "frequency_cm-1": 16, "speed_km_per_s": 3.3, "lifetime_ps": 220, "percent_of_heat": 1.9}, {"branch": 1, "at": "q = (1/13, 0, 0)", "equivalent_wavevectors": 4, "frequency_cm-1": 11, "speed_km_per_s": 2.4, "lifetime_ps": 400, "percent_of_heat": 1.9}, {"branch": 2, "at": "q = (1/13, 0, 1/5)", "equivalent_wavevectors": 8, "frequency_cm-1": 22, "speed_km_per_s": 3.2, "lifetime_ps": 110, "percent_of_heat": 1.7}, {"branch": 1, "at": "q = (1/13, 0, 1/5)", "equivalent_wavevectors": 8, "frequency_cm-1": 15, "speed_km_per_s": 2.1, "lifetime_ps": 200, "percent_of_heat": 1.3}, {"branch": 1, "at": "q = (2/13, 1/13, 0)", "equivalent_wavevectors": 8, "frequency_cm-1": 22, "speed_km_per_s": 3.7, "lifetime_ps": 83, "percent_of_heat": 1.3}, {"branch": 3, "at": "q = (0, 0, 1/5)", "equivalent_wavevectors": 2, "frequency_cm-1": 22, "speed_km_per_s": 3.8, "lifetime_ps": 160, "percent_of_heat": 1.2}], "heat_capacity_weighted_anharmonic_linewidth_percent_of_frequency": 0.69, "cubic_forces_at_classical_thermal_displacements_percent_of_harmonic": 18, "four_phonon_percent_of_heat_carrying_phonons_scattering": 8, "tunnelling_percent_of_conductivity": 1}, "ground_state": {"method": "r²SCAN+rVV10", "program": "dft", "energy_above_hull_meV_per_atom": 18, "magnetic_order": "none"}, "notes_on_the_results": {"notes": ["The conductivity would be 10% higher without four-phonon scattering, and 4% lower in the relaxation-time approximation.", "Our own correction for the longest sound waves, which phono3py's mesh samples poorly, gives 7% of the conductivity.", "By the fitted force constants, the lowest optical mode at Γ is 93 cm⁻¹, moving the atoms mostly perpendicular to c, with 82% of its kinetic energy on Se and 11% on Al; and the lowest mode of the waves that double the cell, at the zone-boundary point q = (0, 0, 1), is 51 cm⁻¹, moving the atoms mostly perpendicular to c, with 80% of its kinetic energy on Se and 15% on Al. A mode can be low because its atoms are heavy, so these shares needn't show which atom is held most loosely.", "A separate calculation of its harmonic spectrum, by frozen waves, found no imaginary mode at its own wavevectors.", "The remaining notes are on the crystal's structure and ground state.", "The crystal lies 18 meV per atom above another structure of this formula, one built by analogy with a form of ZnAl₂Se₄, in space group I-4."]}, "run_times": {"this_property": ["Drawing of randomly displaced supercells: 1 s on 4 vCPUs (AMD EPYC).", "r²SCAN+rVV10 single point, 134 runs: from 5 s (28 atoms, 12 k-points) to 41 s (35 atoms, 12 k-points) on 16 vCPUs, summing to 23 min.", "r²SCAN+rVV10 single point, 18 runs: from 8 s (21 atoms, 12 k-points) to 42 s (28 atoms, 9 k-points) on 4 vCPUs, summing to 5.1 min.", "r²SCAN DFPT permittivity and Born charges with their ground state (7 atoms, 75 k-points, further k-points of its own for the field's response): 17 s on 4 vCPUs (AMD EPYC).", "phono3py and FourPhonon, phonon Boltzmann transport with three-phonon scattering and randomly sampled four-phonon processes, after a fit of force constants to given forces (7 atoms, 1,690 three-phonon q-points): 4.6 min on 16 vCPUs (AMD EPYC).", "Together these used 7.8 vCPU-hours."]}}